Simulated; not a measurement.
{"formula": "TbNiBC", "space_group": "P4/nmm", "property": "Bader charges", "method": {"name": "r²SCAN, with Bader's analysis of the density", "program": "our DFT code", "known_error": "In our tests on ten compounds of lanthanides with 4f in the core, our DFT code's charge on the lanthanide was 0.03 to 0.08 e higher than VASP's, and no other element's differed by more."}, "notes": ["A Bader charge is not an oxidation state: in a salt it's usually smaller, and in an alloy it also counts how the atoms share the space.", "Our own script averages the atoms' charges, and gives any maximum of the density on a bond between two like atoms of a non-metal or metalloid to those atoms.", "Electrons between the atoms, as in an electride, count as an atom's unless the density has a maximum there.", "The remaining notes are on the crystal's structure and ground state.", "Tb is calculated as trivalent, with its 4f electrons held in the core, so their moment and levels are left out. Its PAW file is pslibrary's, regenerated with an added f projector that was set by agreement with VASP."], "values": {"mean_charges_e": {"Tb": 1.78, "Ni": -0.13, "B": 0.51, "C": -2.16}, "mean_basin_volumes_Å3": {"Tb": 14.6, "Ni": 11.9, "B": 6.5, "C": 15.5}}, "structure": {"origin_choice": 2, "cell": {"a": 3.593, "c": 7.51}, "sites": [["Tb", "2c", 0.25, 0.25, 0.3327], ["Ni", "2a", 0.75, 0.25, 0], ["B", "2c", 0.25, 0.25, 0.8571], ["C", "2c", 0.25, 0.25, 0.6584]], "relaxed_in": "r²SCAN", "starting_structure": "a calculated one from the Open Quantum Materials Database"}, "ground_state": {"method": "r²SCAN", "program": "our DFT code", "energy_above_hull_meV_per_atom": 0, "magnetic_order_without_4f_moments": "none"}, "run_times": {"this_property": ["Our DFT code, r²SCAN single point with Bader charges (8 atoms, 968 k-points): 65 s on 4 vCPUs (Intel Xeon)."]}}